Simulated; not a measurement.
{"formula": "GdB6", "space_group": "Pm-3m", "property": "relaxed structure and ground state", "method": {"name": "r²SCAN", "program": "ABINIT 10.8.3", "in_general": "The crystal is relaxed with density functional theory in ABINIT, a plane-wave PAW code, using r²SCAN, a meta-GGA functional, with spin. DFT starts from a learned potential's guess (PET-MAD or PET-OMat) where that lies near the starting structure, and from the starting structure too where the guess goes far. A few collinear magnetic orders are tried wherever a moment survives, and the relaxation keeps the starting symmetry unless such an order lowers it. All this is at 0 K, for perfectly ordered crystals, without zero-point energy, spin–orbit coupling, a Hubbard U or long-range dispersion forces. ABINIT's PAW files are the JTH set, which was made with PBE."}, "values": {"volume_Å3_per_atom": 9.87, "density_g_per_cm3": 5.34, "formation_energy_eV_per_atom": -0.488, "band_gap_eV": 0.0, "magnetic_order": "antiferromagnetic", "net_spin_moment_μB_per_formula_unit": 0.0, "largest_atomic_spin_moment_μB": 6.98}, "structure": {"cell": {"a": 4.104}, "sites": [["Gd", "1a", 0, 0, 0], ["B", "6f", 0.199, 0.5, 0.5]], "relaxed_in": "r²SCAN", "starting_structure": "a measured one from the Crystallography Open Database", "before_relaxation": {"space_group": "Pm-3m", "cell": {"a": 4.112}, "sites": [["Gd", "1a", 0, 0, 0], ["B", "6f", 0.207, 0.5, 0.5]]}}, "measured": ["Measured at an unlisted temperature: a = 4.112 Å (Comptes Rendus Hebdomadaires des Seances de l'Academie des Sciences 234, 2621, 1952; COD 1009053). The relaxed volume is 0.6% smaller. In the measured cell, the relaxed fractional coordinates put every atom within 0.04 Å of its measured place."], "notes_on_the_results": {"notes": ["Relaxed GdB₆: space group Pm-3m, 7 atoms in the primitive cell, 9.87 Å³ per atom, 5.34 g/cm³", "Neighbours: Gd has 24 B at 3.01 Å. B has 5 B (1 at 1.63 and 4 at 1.75 Å) and 4 Gd at 3.01 Å.", "Formation energy: −0.488 eV per atom, from ferromagnetic hcp Gd (space group P6_3/mmc) and α-rhombohedral B (space group R-3m).", "Magnetism: antiferromagnetic, with no net moment. Spins are opposed in 2/3 of the Gd–Gd pairs at 4.10 Å and in 2/3 at 5.80 Å. The spins form alternating (110) layers, 2.9 Å apart. The moments within atomic spheres, whose radii are about 0.4 of each atom's shortest bond and so grow with it, are Gd ±6.98 μB.", "This is the lowest state found from four collinear starts. On the structure relaxed from parallel spins, rougher runs with fewer k-points give the states these energies in meV per Gd, by the share of Gd–Gd pairs that are opposed: this order (2/3 at 4.10 Å), −15.7; all at 4.10 Å, −1.0; parallel, 0; 1/3 at 4.10 Å, +1.6. With the full k-points, and relaxed only where that promised a gain, this state lies 15.3 meV per Gd below parallel spins. This order promised next to none, so its structure is the one to which the parallel start relaxed.", "Band gap (r²SCAN): none, so it is a metal. The density of states at the Fermi level, averaged over about 0.1 eV, is 0.15 per eV per atom."]}, "run_times": {"this_calculation": ["ABINIT, r²SCAN single point, 9 runs (spin-polarised): from 66 s (7 atoms, 5×5×5 k-mesh, light settings) to 8.4 min (14 atoms, 432 k-points) on 16 vCPUs (AMD EPYC), summing to 34 min.", "The learned potential PET-OMat, finite-difference Hessian to precondition DFT's relaxation (7 atoms): 13 s on 4 vCPUs (AMD EPYC).", "ABINIT, r²SCAN relaxation (7 atoms, 250 k-points, spin-polarised, 2 steps): 2.2 min on 16 vCPUs (AMD EPYC).", "ABINIT, r²SCAN single point with band energies (14 atoms, 432 k-points, bands at 108 k-points, spin-polarised): 9.5 min on 16 vCPUs (AMD EPYC).", "Together these used 12 vCPU-hours."]}}